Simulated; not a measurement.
{"formula": "CeAgF5", "space_group": "C2/c", "property": "orbital make-up of the electronic states", "method": {"name": "r²SCAN, with Löwdin's projections of the states", "program": "our DFT code", "known_error": "In our tests on 61 crystals, our DFT code and VASP agreed within 0.05 eV on a centre and 1 point on a share nine times in ten, but another choice of orbitals often changes a share by 10 to 60% of itself, and typically moves a centre by 0.1 eV, or by 0.3 for an early metal's d and 0.7 for a metal's p."}, "notes": ["Our DFT code projects the states on free atoms' orbitals, made orthogonal by Löwdin's method, and our own script averages over energy, so counts and shares are approximate.", "A shell's centre is the mean energy of the middle 80% of its filled states, over all its element's atoms, and its marks are the means around their 10% and 90% points. Its count includes its share of the bonds, so a formally empty shell has one too.", "What a shell has below the lowest energy that is counted, as in the 2s bands of N, O and F, is left out, so its count can be short.", "Energies are from the valence-band top, and states are counted down to −12 eV. A shell may have gaps between its marks, so its centre is a mean and needn't be a level. Weight in a distant band can pull a mark far out, and the centre too.", "The shares of the highest filled and the lowest empty state are means over any states that are degenerate with them. Those within 0.3 eV can differ, since a flatter band nearby can outweigh that state.", "The rest of the states lies in shells that aren't named, such as most elements' outer s, or in no orbital, as between the atoms. Most metals' empty p shells aren't projected on, so their neighbours' counts and shares take in part of that weight.", "The d shell of Ce is wide enough to take in part of the neighbours' states, so its weight in the filled states can be too high.", "These states are calculated without spin–orbit coupling, which would split Ce 4f.", "The remaining notes are on the crystal's structure and ground state.", "r²SCAN puts Cu's and Ag's filled d levels too high, so such a compound's gap is typically 1 to 2 eV too narrow, and can close."], "values": {"filled_shells": {"Ag 4d": {"electrons_per_atom": 9.9, "centre_eV": -0.81, "lower_mark_eV": -2.5, "upper_mark_eV": -0.2}, "Ce 5d": {"electrons_per_atom": 1.1, "centre_eV": -4.63, "lower_mark_eV": -5.5, "upper_mark_eV": -3.5}, "Ce 4f": {"electrons_per_atom": 0.8, "centre_eV": -3.09, "lower_mark_eV": -4.4, "upper_mark_eV": -0.2}, "F 2p": {"electrons_per_atom": 5.5, "centre_eV": -3.88, "lower_mark_eV": -5.0, "upper_mark_eV": -3.0}}, "shares_within_0.3_eV_of_the_valence_band_top_percent": {"Ag 4d": 77, "F 2p": 13, "Ce 4f": 6, "Ce 5d": 1, "the rest": 3}, "shares_within_0.3_eV_of_the_conduction_band_bottom_percent": {"Ce 4f": 97, "F 2p": 2}, "shares_of_the_highest_filled_state_percent": {"Ag 4d": 70, "F 2p": 15, "Ce 4f": 13, "the rest": 2}, "shares_of_the_lowest_empty_state_percent": {"Ce 4f": 100}}, "structure": {"cell": {"a": 9.705, "b": 6.948, "c": 8.854, "beta": 116.82}, "sites": [["Ag", "4e", 0, 0.4704, 0.25], ["Ce", "4a", 0, 0, 0], ["F", "4e", 0, 0.0835, 0.25], ["F", "8f", 0.0412, 0.2938, 0.9674], ["F", "8f", 0.241, 0.0589, 0.632]], "relaxed_in": "r²SCAN", "starting_structure": "a calculated one from the Alexandria database"}, "ground_state": {"method": "r²SCAN", "program": "our DFT code", "energy_above_hull_meV_per_atom": 99, "magnetic_order": "none"}, "run_times": {"this_property": ["Our DFT code, r²SCAN single point with density of states (14 atoms, 6×6×6 k-mesh, 11×11×11 k-mesh for the density of states): 1.8 min on 16 vCPUs (Intel Xeon)."]}}